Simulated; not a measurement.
{"formula": "RbCdMnCl5", "space_group": "C2/c", "property": "band gap", "method": {"name": "HSE06, without phonons or spin–orbit coupling", "program": "dft"}, "notes": ["Whether the gap is direct is judged in the zone of the magnetic cell, which is twice as large as the crystal's primitive cell and folds its bands.", "Excitations within a partly filled d shell can absorb light far below this gap.", "The remaining notes are on the crystal's structure and ground state.", "r²SCAN+U+rVV10 can choose the wrong magnetic order, or give one to a crystal that really has none."], "values": {"band_gap_eV": 4.52, "gap_type": "direct", "least_direct_gap_eV": 4.52, "sizes_of_the_largest_moments_within_atomic_spheres_μB": {"Mn": 4.34}}, "structure": {"cell": {"a": 8.716, "b": 11.975, "c": 9.292, "beta": 111.07}, "sites": [["Rb", "4e", 0, 0.3485, 0.25], ["Cd", "4a", 0, 0, 0], ["Mn", "4e", 0, 0.6856, 0.25], ["Cl", "4e", 0, 0.0794, 0.25], ["Cl", "8f", 0.1154, 0.2022, 0.606], ["Cl", "8f", 0.1864, 0.4281, 0.9466]], "relaxed_in": "r²SCAN+U+rVV10 (U = 1.7 eV on Mn)", "starting_structure": "a calculated one from the Alexandria database"}, "ground_state": {"method": "r²SCAN+U+rVV10", "program": "dft", "energy_above_hull_meV_per_atom": 52, "band_gap_eV": 3.75, "magnetic_order": "antiferromagnetic"}, "notes_on_the_results": {"on_the_method": {"known_error": "We have no test on such salts of divalent manganese, and in our tests on ten ionic halides without moments, to which it gave 4 to 6 eV, HSE06 was 1.1 to 2.6 eV narrower than the measured band gap."}}, "run_times": {"this_property": ["HSE06 single point with band energies (32 atoms, 8 k-points, bands at 4 k-points, spin-polarised): 92 s on 32 vCPUs (Intel Xeon)."]}}